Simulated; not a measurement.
{"material": "amorphous SiO₂/largely crystalline HfO₂ with an oxide layer of 50% Ce and 50% Te", "family": "dipole layers between amorphous silica and largely crystalline hafnia", "design": {"dopant": "Ce", "codopant": "Te", "share": 50}, "added_cations_1e14_per_cm2": {"Ce": 3.63, "Te": 3.63}, "method": "Learned potentials made this structure. NEP89 quenched the two films, and PET-MAD relaxed them, and then, with every mass set to 25 u, melted the middle of the stack at 5000 K, held it at 3200 K for 4.5 ps, cooled it to 1400 K in 9 ps and then to 100 K, and relaxed it. r²SCAN at 500 eV (PAW, Γ point, dipole correction) then relaxed it for up to 12 steps, towards 0.12 eV/Å. Atoms tagged 0 stayed where the potentials put them, and those tagged 2 moved as one body. The undoped stacks' and crystalline oxides' values were calculated beforehand in the DFT code, with the same PAW files. A threshold shift is the vacuum step of a blank, which is the same stack with a layer of HfO₂, less this stack's.", "check_against_measurements": "This method missed its check: for six elements, differences between mean shifts were 0.32 V off, where 0.25 was allowed and predicting no change gives 0.44. That supports a large change's direction, and not its size. The other quantities are unchecked. No measured shift was compared for Ce. No measured shift was compared for Te.", "limits": "There is no silicon channel, gate metal or fixed charge, and the layer was put at the interface by hand. The potentials have no explicit long-range electrostatics. PET-MAD's energies favour large dipoles more than r²SCAN's do, so it probably exaggerates differences between layers. The slab's free faces can set its gap. The melt's height is fixed by an assumed volume for each oxide, which the added thickness mostly repeats.", "note": "This is one small glass. Its step scatters from glass to glass by 0.6 to 1.2 V, depending on the layer, so only the mean of many is a prediction. A state's shares are as the DFT code divides it among the atoms, and another division would give other shares.", "zero_of_the_shifts": "The blank only adds HfO₂ to HfO₂, which should shift nothing, yet its vacuum step lies 0.26 ± 0.05 V from that of the stack with no layer, for an unknown cause. So the zero of these shifts is unsure by about that much, and those from the blank were mostly more negative than the measured ones.", "threshold_shift_of_all_cells_V": {"mean": -0.607, "standard_error": 0.07, "cells": 121, "mean_from_the_stack_with_no_layer": -0.352}, "r2SCAN": {"vacuum_step_hafnia_less_silica_eV": -1.006, "slab_gap_eV": 1.549, "highest_filled_state_shares": {"O": 0.66, "Si": 0.0, "Hf": 0.01, "Ce": 0.12, "Te": 0.22}, "lowest_empty_state_shares": {"O": 0.04, "Si": 0.0, "Hf": 0.0, "Ce": 0.96, "Te": 0.0}, "threshold_shift_V": -0.376, "largest_force_left_eV_per_angstrom": 0.069, "dopants": {"Ce": {"effective_coordination_number": 4.74, "oxygen_bond_angstrom": 2.205, "share_of_its_oxygens_on_Si": 0.19, "share_of_its_oxygens_on_Hf": 0.38}, "Te": {"effective_coordination_number": 3.18, "oxygen_bond_angstrom": 1.91, "share_of_its_oxygens_on_Si": 0.08, "share_of_its_oxygens_on_Hf": 0.38}}, "Si_O_Si_bridges": 46, "oxygens_on_one_Si": 4, "O_O_bonds": 0}, "structure_from_the_learned_potentials": {"cell_angstrom": [10.5, 10.5, 30.0], "elements": "O O O O O O O O Si O Si O O O Si O Si O O Si O Si O O Si Si Si O O O Si O O O Si O Si O O O Si O O O O O O O O Si Si Si Si O Si O O O O Si O O Si O Si O Si O O O Si Si Hf O O Hf Hf O O O O Hf O O O O O Hf O Hf O O O O Hf O O Hf O Hf O Hf O O O O O O Hf O O O O Hf Hf Hf O Hf O O Hf O O O Hf O Hf O O O Hf Hf O O Hf O Hf O O O Hf O Hf O O O O Ce Te O O Ce Te O O O O O Ce O O O O Ce O Te O Te", "tags": "001010101101101100101000000111100101010101101000101000101111001110101011212122221212212111121121211212122211222212112122112122122122112111121211111111111111111111111111", "positions_angstrom": [[5.346, 7.885, 5.595], [6.791, 5.822, 5.996], [6.729, 9.992, 10.931], [0.037, 2.566, 6.811], [6.76, 7.189, 11.502], [3.437, 4.273, 8.23], [8.638, 5.476, 12.184], [1.665, 0.792, 5.843], [3.857, 9.008, 11.575], [9.01, 10.166, 9.922], [1.586, 2.216, 6.605], [7.255, 5.024, 9.99], [0.604, 9.215, 10.886], [2.336, 8.826, 7.342], [7.492, 9.932, 9.396], [1.682, 3.438, 9.971], [7.77, 0.373, 6.444], [4.191, 5.452, 5.972], [6.078, 4.71, 12.277], [1.474, 7.513, 7.818], [5.02, 2.204, 12.44], [8.383, 5.905, 6.265], [7.542, 0.557, 8.04], [5.347, 9.317, 7.792], [9.937, 8.491, 6.055], [5.214, 8.133, 8.906], [2.143, 9.734, 5.981], [0.278, 3.894, 12.1], [5.081, 8.803, 12.595], [4.261, 8.376, 10.117], [10.089, 10.449, 11.087], [5.153, 6.782, 7.991], [8.458, 3.424, 8.131], [2.387, 2.26, 12.172], [2.932, 2.97, 9.045], [3.577, 0.088, 11.47], [5.375, 6.476, 6.394], [7.632, 8.892, 13.247], [8.534, 5.994, 7.891], [2.586, 8.073, 11.916], [9.028, 3.075, 6.633], [8.537, 0.067, 15.125], [9.852, 4.952, 9.904], [8.937, 9.77, 6.145], [0.476, 6.58, 11.67], [9.098, 7.178, 5.519], [3.725, 9.862, 5.54], [1.899, 6.135, 7.038], [9.604, 10.433, 12.634], [8.52, 4.809, 9.001], [6.608, 8.737, 12.02], [2.922, 4.879, 6.799], [5.168, 9.394, 6.163], [10.449, 7.977, 7.51], [8.928, 9.642, 13.873], [0.84, 8.941, 5.276], [6.922, 8.4, 9.143], [0.227, 1.427, 10.893], [0.42, 0.977, 17.148], [1.098, 2.734, 11.308], [6.382, 10.398, 5.73], [2.355, 1.893, 7.992], [1.309, 7.771, 10.94], [4.005, 2.268, 10.03], [5.686, 3.464, 13.263], [8.192, 1.866, 5.936], [3.79, 1.698, 11.552], [2.261, 3.598, 6.008], [1.667, 7.305, 9.423], [8.988, 4.465, 5.781], [10.078, 5.231, 11.485], [7.154, 5.616, 11.506], [4.054, 2.407, 24.298], [3.141, 5.76, 16.192], [2.765, 4.16, 24.668], [5.81, 7.41, 19.384], [1.388, 4.159, 23.199], [0.266, 9.409, 22.902], [8.046, 5.902, 22.708], [8.04, 9.404, 22.707], [1.851, 6.148, 18.981], [4.051, 9.407, 24.299], [3.241, 8.79, 15.783], [5.519, 5.908, 22.901], [5.205, 7.657, 24.72], [6.932, 4.139, 21.097], [2.792, 9.407, 22.716], [5.746, 4.182, 19.399], [8.552, 3.764, 16.486], [0.411, 4.096, 19.294], [2.464, 2.321, 15.748], [8.01, 7.656, 24.66], [6.886, 0.692, 20.949], [8.057, 6.914, 16.861], [1.388, 7.66, 23.2], [9.509, 9.332, 18.818], [2.76, 0.657, 24.67], [2.85, 9.466, 20.638], [1.605, 7.664, 21.055], [4.056, 5.907, 24.296], [9.434, 0.592, 20.72], [6.639, 4.158, 23.194], [9.479, 4.112, 20.882], [10.451, 7.66, 24.724], [5.206, 4.158, 24.721], [2.762, 7.66, 24.672], [9.824, 5.854, 19.085], [4.217, 4.153, 20.836], [9.299, 9.407, 24.291], [2.796, 5.911, 22.715], [0.268, 2.409, 22.902], [5.515, 9.409, 22.904], [4.172, 0.535, 20.449], [9.301, 2.408, 24.292], [5.758, 0.861, 19.077], [0.366, 0.684, 19.201], [5.202, 0.658, 24.723], [3.138, 2.382, 20.54], [8.009, 0.66, 24.656], [10.449, 0.658, 24.72], [0.306, 7.661, 19.247], [6.713, 9.279, 19.177], [8.012, 4.16, 24.669], [9.428, 7.699, 20.781], [6.632, 0.659, 23.191], [8.043, 2.416, 22.708], [8.256, 9.412, 20.562], [0.271, 5.91, 22.907], [10.453, 4.156, 24.722], [1.625, 0.624, 21.052], [1.386, 0.659, 23.198], [9.3, 5.906, 24.294], [7.248, 0.564, 17.564], [5.947, 9.846, 15.492], [6.635, 7.659, 23.19], [4.088, 7.857, 20.342], [3.034, 5.895, 20.572], [5.478, 7.814, 17.44], [4.439, 5.8, 18.968], [2.794, 2.405, 22.716], [8.442, 5.858, 20.657], [5.516, 2.409, 22.903], [8.342, 2.394, 20.595], [1.686, 4.255, 20.957], [6.082, 4.522, 17.024], [1.667, 9.358, 19.018], [9.722, 2.438, 19.056], [4.033, 3.802, 16.347], [0.477, 7.034, 15.183], [1.728, 2.326, 19.192], [0.887, 3.965, 17.264], [3.25, 7.404, 17.354], [0.618, 2.524, 16.087], [6.929, 7.626, 21.112], [7.048, 5.828, 19.213], [4.642, 4.049, 14.336], [9.715, 5.687, 15.108], [0.659, 7.549, 16.986], [7.434, 9.023, 16.906], [5.274, 1.931, 16.136], [4.483, 2.583, 18.864], [6.981, 2.551, 19.097], [9.877, 8.484, 14.525], [7.384, 1.918, 15.866], [7.021, 2.896, 13.981], [4.203, 0.002, 15.876], [4.373, 10.395, 17.772], [7.64, 5.319, 15.9]]}, "structure_after_r2SCAN": {"cell_angstrom": [10.5, 10.5, 30.0], "elements": "O O O O O O O O Si O Si O O O Si O Si O O Si O Si O O Si Si Si O O O Si O O O Si O Si O O O Si O O O O O O O O Si Si Si Si O Si O O O O Si O O Si O Si O Si O O O Si Si Hf O O Hf Hf O O O O Hf O O O O O Hf O Hf O O O O Hf O O Hf O Hf O Hf O O O O O O Hf O O O O Hf Hf Hf O Hf O O Hf O O O Hf O Hf O O O Hf Hf O O Hf O Hf O O O Hf O Hf O O O O Ce Te O O Ce Te O O O O O Ce O O O O Ce O Te O Te", "tags": "001010101101101100101000000111100101010101101000101000101111001110101011212122221212212111121121211212122211222212112122112122122122112111121211111111111111111111111111", "positions_angstrom": [[5.346, 7.885, 5.595], [6.791, 5.822, 5.996], [6.668, 10.025, 10.901], [0.037, 2.566, 6.811], [6.829, 7.24, 11.497], [3.437, 4.273, 8.23], [8.608, 5.434, 12.163], [1.665, 0.792, 5.843], [3.83, 9.006, 11.554], [8.974, 10.19, 9.946], [1.586, 2.216, 6.605], [7.245, 5.055, 9.961], [0.557, 9.202, 10.876], [2.336, 8.826, 7.342], [7.471, 9.945, 9.396], [1.68, 3.442, 9.962], [7.77, 0.373, 6.444], [4.191, 5.452, 5.972], [5.991, 4.792, 12.186], [1.474, 7.513, 7.818], [5.031, 2.248, 12.425], [8.383, 5.905, 6.265], [7.542, 0.557, 8.04], [5.347, 9.317, 7.792], [9.937, 8.491, 6.055], [5.214, 8.133, 8.906], [2.143, 9.734, 5.981], [0.269, 3.882, 12.097], [5.048, 8.75, 12.561], [4.235, 8.384, 10.092], [10.079, 10.462, 11.086], [5.153, 6.782, 7.991], [8.458, 3.424, 8.131], [2.392, 2.262, 12.154], [2.932, 2.97, 9.045], [3.599, 0.095, 11.475], [5.375, 6.476, 6.394], [7.555, 9.013, 13.251], [8.534, 5.994, 7.891], [2.55, 8.087, 11.896], [9.028, 3.075, 6.633], [8.195, 0.509, 14.912], [9.85, 4.932, 9.902], [8.937, 9.77, 6.145], [0.437, 6.579, 11.662], [9.098, 7.178, 5.519], [3.725, 9.862, 5.54], [1.899, 6.135, 7.038], [9.614, 10.462, 12.642], [8.52, 4.809, 9.001], [6.572, 8.774, 12.001], [2.922, 4.879, 6.799], [5.168, 9.394, 6.163], [10.449, 7.977, 7.51], [8.742, 9.923, 13.885], [0.84, 8.941, 5.276], [6.921, 8.405, 9.142], [0.236, 1.426, 10.875], [0.437, 0.965, 17.017], [1.102, 2.734, 11.297], [6.382, 10.398, 5.73], [2.355, 1.893, 7.992], [1.276, 7.766, 10.931], [4.008, 2.266, 10.019], [5.571, 3.593, 13.213], [8.192, 1.866, 5.936], [3.801, 1.709, 11.546], [2.261, 3.598, 6.008], [1.65, 7.302, 9.42], [8.988, 4.465, 5.781], [10.059, 5.215, 11.486], [7.141, 5.648, 11.475], [3.962, 2.414, 24.144], [2.939, 5.884, 16.029], [2.673, 4.168, 24.514], [5.738, 7.417, 19.187], [1.296, 4.166, 23.044], [0.174, 9.417, 22.748], [7.954, 5.91, 22.554], [7.948, 9.411, 22.553], [1.768, 6.174, 18.833], [3.959, 9.414, 24.145], [2.928, 8.922, 15.688], [5.427, 5.915, 22.746], [5.113, 7.664, 24.565], [6.826, 4.123, 20.929], [2.7, 9.415, 22.562], [5.627, 4.187, 19.251], [8.481, 4.077, 16.487], [0.307, 4.103, 19.153], [2.238, 2.45, 15.464], [7.918, 7.663, 24.506], [6.774, 0.705, 20.77], [7.876, 7.063, 16.865], [1.296, 7.667, 23.046], [9.525, 9.41, 18.786], [2.668, 0.665, 24.516], [2.777, 9.464, 20.493], [1.521, 7.672, 20.912], [3.964, 5.914, 24.142], [9.321, 0.644, 20.613], [6.548, 4.166, 23.039], [9.375, 4.104, 20.716], [10.359, 7.667, 24.569], [5.115, 4.165, 24.567], [2.67, 7.668, 24.518], [9.742, 5.876, 18.974], [4.119, 4.176, 20.699], [9.207, 9.414, 24.137], [2.704, 5.918, 22.561], [0.177, 2.417, 22.748], [5.423, 9.417, 22.749], [4.067, 0.536, 20.33], [9.209, 2.416, 24.138], [5.626, 0.867, 18.952], [0.267, 0.682, 19.085], [5.11, 0.666, 24.569], [3.034, 2.4, 20.408], [7.917, 0.667, 24.502], [10.357, 0.666, 24.566], [0.212, 7.681, 19.153], [6.666, 9.266, 18.971], [7.92, 4.168, 24.515], [9.315, 7.709, 20.657], [6.54, 0.666, 23.037], [7.951, 2.424, 22.554], [8.171, 9.431, 20.41], [0.18, 5.918, 22.753], [10.362, 4.164, 24.568], [1.515, 0.603, 20.884], [1.294, 0.666, 23.044], [9.209, 5.914, 24.14], [6.993, 0.586, 17.361], [5.557, 9.838, 15.252], [6.543, 7.666, 23.036], [4.013, 7.87, 20.148], [2.946, 5.909, 20.42], [5.296, 7.854, 17.255], [4.352, 5.808, 18.806], [2.702, 2.412, 22.562], [8.337, 5.865, 20.502], [5.424, 2.417, 22.749], [8.23, 2.407, 20.424], [1.588, 4.282, 20.807], [5.953, 4.508, 16.826], [1.658, 9.312, 18.844], [9.614, 2.426, 18.867], [3.796, 3.941, 16.146], [0.235, 7.374, 15.101], [1.629, 2.362, 19.069], [0.804, 3.975, 17.132], [3.056, 7.518, 17.247], [0.452, 2.531, 15.984], [6.814, 7.635, 20.94], [6.947, 5.816, 19.056], [4.408, 4.185, 14.146], [9.493, 6.023, 14.959], [0.51, 7.609, 16.924], [7.081, 9.119, 16.592], [5.028, 2.037, 16.013], [4.381, 2.568, 18.778], [6.887, 2.561, 18.872], [9.513, 8.872, 14.909], [7.17, 2.277, 16.001], [6.88, 3.182, 14.066], [3.92, 0.121, 15.77], [4.249, 10.406, 17.631], [7.525, 5.531, 15.811]]}, "run_times": ["melt and quench of 2 cells with the learned potential PET-MAD, 64 runs (168 atoms): 3,313 to 7,117 s each on 4 vCPUs (AMD EPYC).", "r²SCAN relaxation, 127 runs (168 atoms): 425 to 18,325 s each on 16 vCPUs (AMD EPYC, Intel Xeon).", "HSE06 single point, 4 runs (168 atoms): 764 to 3,109 s each on 16 vCPUs (AMD EPYC, Intel Xeon)."]}